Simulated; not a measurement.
{"film": "Ni2Si", "face": "δ-Ni₂Si(100)", "precursor": "Ni(CH2CHCH2)2", "co_reactants": ["SiHCl3", "H2"], "about": "A calculated cycle of thermal atomic layer deposition (ALD), in growth on one face of the film itself, so it says nothing of nucleation on another material. Its values are calculated, and use a measurement only where they say so. The precursor and the process may never have been tried, and volatility wasn't calculated. * marks an adsorbed species, (g) a gas and (s) a solid. Formulas show which atoms are joined, and no multiple bonds.", "caveat": "In rev-vdW-DF2's tests of this slab with Cl, CO and an adatom, a finer k-mesh than the energies' moved an energy of adsorption by up to 0.007 eV (0.5%), a wider cell (where the site was the same) by 0.009 eV (0.7%), and more held layers by 0.07 eV (5.0%), where the percentages are of those energies' mean size. The film is taken to be this form of the crystal, though it may grow in another, or be amorphous.", "series": ["Thermal ALD on δ-Ni₂Si(100) with SiHCl3 and then H2, in which the metal's precursor changes", "Thermal ALD on δ-Ni₂Si(100) from Ni(CH2CHCH2)2, in which the co-reactant changes", "Thermal ALD from Ni(CH2CHCH2)2 and SiHCl3 and then H2, in which the film or its face changes"], "conditions": "Ni(CH2CHCH2)2 at 10 Pa for 2 s, then SiHCl3 at 100 Pa for 10 s, then H2 at 100 Pa for 10 s, each followed by 5 s in vacuum.", "method": {"slab": "The slab was cut from the crystal at rev-vdW-DF2's lattice (a = 5.016, b = 3.715, c = 7.040 Å), and is 6.9 Å thick, with its lowest 44% of atoms held and Ni outermost. In rev-vdW-DF2 it had the lowest surface energy, by only 1 to 3%, of 57 endings of 9 low-index faces that aren't polar, each in its smallest cell, at chemical potentials midway between those of the film's equilibria with its two neighbouring solids.", "dft": "Plane-wave PAW DFT in our DFT code. Each adsorbed fragment and each step was calculated alone on a slab about 11 to 14 Å wide. Learned potentials proposed poses and paths, and rev-vdW-DF2 gave the structures and the adsorbates' harmonic vibrations. r²SCAN+rVV10, optB88-vdW and RPBE are single points on those. optB88-vdW is close kin to rev-vdW-DF2, so their agreement shows little. RPBE has no dispersion, and can leave a molecule unbound on those structures, which acts as a false barrier to its landing, so its kinetics means little for bulky precursors.", "network": "The steps were listed by rule: the loss of each ligand, the scissions of small fragments, chosen transfers of H and of ligands, and the ways to volatile products. A step outside that list may be faster. A metal complex or silane that any of our cycles doses is taken only in the pose in which it lands, even where a step makes it on the face. Some have a form that is lower by 0.2 to about 2 eV, so such a step can be far too slow. A larger ligand breaks down only by the one or two routes that a rough search with the learned potential PET-MAD found easiest, and takes H in one order. That choice matters: for one Ru precursor, adding other cycles' carbon fragments cut the growth 7 to 600 times, and the precursor's own deposition thousands of times.", "rates": "Harmonic transition-state theory, on the adsorbates' own modes less a saddle's lowest, with those under 50 cm⁻¹ raised to that, and ideal gases with their full entropy. There's no tunnelling, and equivalent paths count once. Diffusion and a molecule's landing in its adsorbed state are assumed to have no barrier. An atom joins or leaves a solid, with no barrier, as a bare adatom. On a flat face a lone one usually lies well above the solid, so the last ligand may leave more easily at a real step or island. A metal atom can also do so with one of the face's O, as at a kink, and in a further run with one halogen. Either can give etching, which may or may not be real. Where DFT's layers of a compound film's own elements, or of Al or Zn, gather into islands, atoms also pass straight between those and the solids, which can speed etching as well as growth, though a step's values are a lone adatom's. Other atoms first have to leave theirs.", "simulation": "Our own mean-field rate equations, with 15 sites a nm² and nothing fitted to measurements, ran from the clean face for up to 100 cycles. Residues can go on building up for thousands, so even a growth that isn't marked as still changing may later fall, or stop. By-products never return, one with a metal, Si or B but no C or H leaves no faster than its vapour pressure in that functional allows (where it isn't also a reactant, and the calculated solids and 100 Pa of O2 can make it up; RPBE's is often many powers of ten above the others', and can give false etching), and the face keeps its structure. In a cycle, residues stay on top and block the face, and a solid that their chemical potentials favour is only noted. The precursor was also run by itself, on the steps that all its cycles on this face share, and once more with its metal's carbides, nitrides, oxides and phosphides free to grow and one atomic layer of the film within reach. Any carbon of its own can also become graphite, with no barrier, in a third such run, and in no other. In those three its own O, and its N except on a nitride, are crowded as its other fragments are. No other solid has a surface of its own, so the model can miss the growth of an oxide that ends a real window. The cycles ended sooner only where they repeated exactly, or were very slow to integrate. Any others are marked as still changing if their deposit varied by over 5% plus 0.005 atoms a nm² in the last 30, unless they swing. A swing's mean can depend on the time steps. The metal and each calculated compound of the film's two elements can grow, with no barrier to nucleation or to mixing, though a bare metal atom reaches a compound only through its pure solid, and one atomic layer of the earlier film can react in each cycle, or in the whole of a reactant's run by itself. Many windows rest on that depth. Si or B that nothing takes up stays adsorbed, so its dose limits itself by assumption. Bare foreign adatoms that are under 1e-20 a site name no solid, unless the face also holds islands of them, or bare carbon chains.", "crowding": "A fragment's binding weakens as in DFT's layers of it, or of one with the same two or more atoms other than H, and steeply beyond the densest, which a small cell can make too sharp for a large ligand. Any other, and NH3, is raised by the layer's spreading pressure times its van der Waals footprint, and if it's volatile by at most its binding. Any attraction in DFT's layers is left out, unless single atoms gather into islands. A gas with a calculated vapour pressure counts as volatile above 1e-4 Pa, a sharp switch that can itself start or stop the growth. Only this cycle's own layers lend their curves, so another cycle on this face may crowd the same fragment differently. A molecule that may lie on top of the layer takes almost no room, so one that evaporates slowly can pile up past a layer. A metal complex's saddle is raised as its reactants are, and any other by the mean of its two sides. There are no hydrogen bonds between unlike species, so NH3 and H2O are hindered too much. In 5678 of our rev-vdW-DF2 calculations of a fragment or a saddle in a layer of another, made after this rule was chosen, the mean rise was 0.52 eV, and 0.80 eV by this rule, whose mean error was 0.50 eV (77% of the rises' mean size). 40% of those layers were of O, CO, Cl or F, and 75% on pure metals. A full layer can jam, since a step's products need their whole size in it, which can give a false lack of growth. Growth can be very sensitive to those sizes: making one residue 7% smaller cut one cycle's a hundredfold, and giving fragments that differ only in H their own sizes, in place of one, moved some onsets by over 200 K, in several functionals alike. The model also assumes that H crowds only H, that bare metal atoms crowd only each other, that a co-reactant's own O, N, halogen, Si, B, Al or Zn species crowd only each other (but for O beside a halide or oxide precursor), and that all the rest crowd each other. In DFT's layers those groups do crowd each other. The assumption stands in for a real layer's defects and for reactions on top of it, so the groups' amounts can add up to more than a real face holds. One further run has a single group. Where a layer was calculated in two cells, and its lone fragment binds more strongly in the wider one than in the narrower, that gain is left out, as is any smaller repulsion."}, "checks_against_measurements": ["This model missed our pass mark against published processes (70% of each outcome right, and temperatures within 50 K, better than guessing their median and 75% in order). So did an earlier version, whose cases guided its changes. It ran at its own doses, on flat faces, and is fitted to no case, but wasn't built blind to any. Growth counted, self-limited or not, at any temperature that the paper tried, unless one foreign solid stayed favoured. The figures are rev-vdW-DF2's. Its new cases are too few for a pass. Of 6 processes that grew the metal, it grew it in 3, but all of those are just old cases with one more dose. In 6 that grew an oxide or a nitride, it grew no metal, but nothing else either. For 7 precursors, its temperatures of decomposition were a mean 219 K from the published ones (42% of the absolute temperature; +162 K with its sign), or 120 K (23%; +40 K) if their carbon can become graphite, against 85 K for guessing their median. Many of the published ones are only upper bounds, and one is disputed. On the old cases, which are no test of the changes, it grew the metal in 19 of the 24 that did (RPBE in 4, and rev-vdW-DF2 in 2 if every adsorbate crowds every other), and wrongly in 3 of the 11 that didn't. It was off by 78 K (16%; +58 K) in 18 lowest reported temperatures of growth, against 47 K for guessing, and by 267 K (50%; +255 K) in 8 of decomposition, or 126 K (24%; +37 K) with graphite, against 86 K. Temperatures outside 50 to 650 °C count as those ends, and without graphite 9 of the 15 precursors didn't decompose below 650 °C. Most of the processes that grew the metal burn the ligands of Ru, Rh or Ir, and none confirms the model's growth from a chloride, or of a silicide or an aluminide.", "Against the tabulated enthalpies of 26 whole reactions of 12 precursors (halides, carbonyls and RuO₄), for each molecule of precursor, the mean absolute error was 1.57 eV (47% of the mean size) in rev-vdW-DF2, 1.59 (47%) in r²SCAN+rVV10, 1.94 (57%) in optB88-vdW and 1.76 (52%) in RPBE. Every one was too far uphill in every method, so the methods' spread doesn't show this error. VASP repeated three of them in all but RPBE, and was a further 0.05 to 0.36 eV uphill (2% to 13% of the error). In rev-vdW-DF2, 93 differences between them of over 0.3 eV (5.1 on average) were 15% off, and 95% had the right sign. So rev-vdW-DF2 missed our pass mark (0.5 eV and 15%). For 3 that burn two precursors' ligands, the mean absolute error was 5.53 eV (8.9% of the mean size) in rev-vdW-DF2, 4.46 (7.1%) in r²SCAN+rVV10, 5.67 (9.1%) in optB88-vdW and 4.88 (7.8%) in RPBE. So rev-vdW-DF2 missed our pass mark (the same).", "Against 15 barriers of small molecules on Ru, Rh, Ir and NiAl, derived from measurements (three are those of functionals that match molecular beams, one of them RPBE), the mean absolute error was 0.41 eV (46% of the mean size) in rev-vdW-DF2, 0.50 (55%) in r²SCAN+rVV10, 0.35 (39%) in optB88-vdW and 0.16 (18%) in RPBE. On average rev-vdW-DF2 put the 7 from the gas 0.56 eV (77%) too low, the 5 splittings on the surface 0.29 eV (31%) too low and the 3 recombinations 0.28 eV (22%) too high. In rev-vdW-DF2, 29 differences between them of over 0.2 eV (0.87 on average) were 58% off, and 86% had the right sign. So rev-vdW-DF2 missed our pass mark (0.2 eV and 25%, with differences under 50% off and 85% right in sign). RPBE met it. Trends between faces are barely tested. No measured case had a halogen, a precursor or a large ligand, or was on Mo or a silicide.", "Against 9 binding energies of H, O and small molecules on Ru, Rh and Ir, derived from measurements, the mean absolute error was 0.33 eV (29% of the mean size) in rev-vdW-DF2, 0.49 (43%) in r²SCAN+rVV10, 0.33 (29%) in optB88-vdW and 0.29 (25%) in RPBE. In rev-vdW-DF2, all of them were too strong. RPBE's error is mostly that of NH₃ and two alkanes, which it binds too weakly or not at all. In rev-vdW-DF2, 7 differences between them of over 0.2 eV (0.61 on average) were 25% off, and 100% had the right sign. So rev-vdW-DF2 missed our pass mark (0.2 eV and 25%, with differences under 50% off and 85% right in sign). Trends between faces are barely tested. No measured case had a halogen, a precursor or a large ligand, or was on Mo or a compound."], "this_network": {"fragments": 58, "steps": {"with a saddle": 85, "dropped, since a fragment of theirs falls apart by itself": 1}, "layers": 13}, "how_steps_are_given": "Each functional's list is the reaction energy and the barrier (electronic, in eV), and log10 of the rate constant per second at 200, 300 and 400 °C. All are for the bare face, and count from reactants that lie apart, so crowding changes them. A rate is the constant times each reactant's coverage, and a landing's is for one site at its dose's pressure. The bonds and the prefactor are rev-vdW-DF2's, and the prefactor goes with the electronic barrier at 300 °C. The lists of fastest steps rank only scissions, chosen transfers and desorption, and not additions or most other reverse steps, which may be faster.", "cycle": {"simulation": "rev-vdW-DF2's at 150 °C", "outcome": "self-limited growth", "its last cycle's balance for each Ni atom, to two figures, without traces but with side reactions, which an endless supply of gas can make huge": "Ni(CH2CHCH2)2(g) + 1.3 SiHCl3(g) + 0.47 H2(g) → 0.49 Ni2Si(s) + 0.78 SiCl4(g) + 1.4 CH3CHCH2(g) + 0.42 CH2CCH2(g) + 0.15 C2H4(g) + 0.17 C2H6(g) + 0.74 HCl(g)", "route": "One closed route along that cycle's net flows, for one unit of Ni2Si. Others run beside it, so its net reaction needn't be the balance. On balance this route takes up no H2.", "net": {"reaction": "2 Ni(CH2CHCH2)2(g) + 4 SiHCl3(g) → Ni2Si(s) + 3 SiCl4(g) + 4 CH3CHCH2(g)", "electronic energy, and free energy at 200, 300 and 400 °C with each gas at 1 bar, in eV": {"rev-vdW-DF2": [-4.92, -5.36, -5.51, -5.65], "r²SCAN+rVV10": [-5.08, -5.52, -5.67, -5.81], "optB88-vdW": [-4.7, -5.14, -5.3, -5.44], "RPBE": [-4.61, -5.05, -5.2, -5.34]}, "agreement": "The functionals agree on the sign at 300 °C, where they differ by up to 0.47 eV, or 9% of its mean size.", "by_other_methods": {"about": "Enthalpy at 298 K, partly from measurement. The gases and the solid's free atoms are in each method, in Gaussians, with rev-vdW-DF2's vibrations. The atoms condense by their elements' measured enthalpies of sublimation (CRC Handbook, 2000), and a compound forms from its elements in rev-vdW-DF2. It has no spin–orbit coupling, whose lowering of a heavy atom would put deposition further downhill. No rate or simulation uses it. Against the tabulated enthalpies of 12 reductions of gaseous halides and oxides by H₂, the mean absolute error was 0.46 eV (20% of the mean size) in ωB97M-V, 0.55 (23%) in ωB97M(2) and 0.35 (15%) in CCSD(T). So ωB97M-V missed our pass mark (0.5 eV and 15%). On the 26 reactions by which the slabs' methods were checked, the mean absolute error was 0.72 eV (21% of the mean size) in ωB97M-V, 0.85 (25%) in ωB97M(2) and 0.32 (9.4%) in CCSD(T). On the 3 that burn ligands, the mean absolute error was 1.68 eV (2.7% of the mean size) in ωB97M-V, 1.68 (2.7%) in ωB97M(2) and 0.32 (2.1%) in CCSD(T) (on the 1 that gave a value). No scored case had Rh or Ir. The double hybrid ωB97M(2) can break down on Ni and Co complexes: it gives 4.0 eV for Ni(CO)4 → Ni + 4 CO, over twice CCSD(T)'s 1.9. No scored case had Co.", "enthalpy_at_25_°C_eV": {"CCSD(T)": -4.55, "ωB97M-V": -6.24, "ωB97M(2)": -2.67}}}, "doses": [{"dose": "Ni(CH2CHCH2)2", "sum": "2 Ni(CH2CHCH2)2(g) + SiCl* → Ni2Si(s) + 4 CH2CHCH2* + Cl*", "steps": [{"step": "Ni(CH2CHCH2)2(g) → Ni(CH2CHCH2)2*", "times": "2", "rev-vdW-DF2": [-3.05, 0.0, 3.8, 3.8, 3.8], "r²SCAN+rVV10": [-3.36, 0.0, 3.8, 3.8, 3.8], "optB88-vdW": [-2.93, 0.0, 3.8, 3.8, 3.8], "RPBE": [-1.37, 0.0, 3.8, 3.8, 3.8]}, {"step": "Ni(CH2CHCH2)2* → Ni(CH2CHCH2)* + CH2CHCH2*", "times": "2", "rev-vdW-DF2": [-0.34, 0.34, 9.6, 10.2, 10.6], "r²SCAN+rVV10": [-0.39, 0.33, 9.6, 10.2, 10.7], "optB88-vdW": [-0.33, 0.35, 9.4, 10.1, 10.5], "RPBE": [-0.48, 0.32, 9.8, 10.4, 10.8], "bonds_at_the_saddle": "Ni–C 2.66 Å", "log10_prefactor": 13.1}, {"step": "Ni(CH2CHCH2)* → Ni* + CH2CHCH2*", "times": "2", "rev-vdW-DF2": [0.02, 0.28, 10.0, 10.5, 10.9], "r²SCAN+rVV10": [0.21, 0.4, 8.8, 9.5, 10.0], "optB88-vdW": [-0.09, 0.2, 10.9, 11.3, 11.5], "RPBE": [-0.12, 0.23, 10.6, 11.0, 11.3], "bonds_at_the_saddle": "Ni–C 2.62 Å", "log10_prefactor": 13.0}, {"step": "SiCl* → Cl* + Si*", "rev-vdW-DF2": [-0.21, 0.32, 8.9, 9.5, 9.9], "r²SCAN+rVV10": [-0.26, 0.32, 9.0, 9.6, 10.0], "optB88-vdW": [-0.17, 0.35, 8.6, 9.2, 9.7], "RPBE": [0.03, 0.52, 6.8, 7.8, 8.4], "bonds_at_the_saddle": "Si–Cl 2.28 Å", "log10_prefactor": 12.3}, {"step": "Ni* → Ni(s)", "times": "2", "reaction_energy_eV": {"rev-vdW-DF2": -0.06, "r²SCAN+rVV10": -0.2, "optB88-vdW": -0.02, "RPBE": 0.08}}, {"step": "1/2 Ni(s) + Si* → 1/2 NiSi2(s)", "times": "4", "reaction_energy_eV": {"rev-vdW-DF2": -0.05, "r²SCAN+rVV10": -0.16, "optB88-vdW": -0.03, "RPBE": 0.04}}, {"step": "0.62 NiSi2(s) → 0.02 Ni31Si12(s) + Si*", "times": "0.8065", "reaction_energy_eV": {"rev-vdW-DF2": -0.24, "r²SCAN+rVV10": -0.12, "optB88-vdW": -0.25, "RPBE": -0.32}}, {"step": "3/5 NiSi2(s) → 1/5 Ni3Si(s) + Si*", "times": "5/2", "reaction_energy_eV": {"rev-vdW-DF2": -0.21, "r²SCAN+rVV10": -0.09, "optB88-vdW": -0.21, "RPBE": -0.28}}, {"step": "0.1154 Ni31Si12(s) + Si* → 1.192 Ni3Si2(s)", "times": "0.1398", "reaction_energy_eV": {"rev-vdW-DF2": -0.21, "r²SCAN+rVV10": -0.33, "optB88-vdW": -0.15, "RPBE": -0.11}}, {"step": "2 Ni3Si2(s) → 3 Ni2Si(s) + Si*", "times": "1/12", "reaction_energy_eV": {"rev-vdW-DF2": -0.19, "r²SCAN+rVV10": -0.08, "optB88-vdW": -0.22, "RPBE": -0.27}}, {"step": "1/2 Ni3Si(s) + Si* → 3/2 NiSi(s)", "reaction_energy_eV": {"rev-vdW-DF2": -0.14, "r²SCAN+rVV10": -0.18, "optB88-vdW": -0.15, "RPBE": -0.03}}, {"step": "2 NiSi(s) → Ni2Si(s) + Si*", "times": "3/4", "reaction_energy_eV": {"rev-vdW-DF2": -0.07, "r²SCAN+rVV10": -0.05, "optB88-vdW": -0.05, "RPBE": -0.2}}]}, {"dose": "SiHCl3", "sum": "4 SiHCl3(g) + 4 CH2CHCH2* + Cl* → 3 SiCl4(g) + 4 CH3CHCH2(g) + SiCl*", "steps": [{"step": "SiHCl3(g) → SiHCl3*", "times": "4", "rev-vdW-DF2": [-1.57, 0.0, 4.8, 4.8, 4.8], "r²SCAN+rVV10": [-1.81, 0.0, 4.8, 4.8, 4.8], "optB88-vdW": [-1.52, 0.0, 4.8, 4.8, 4.8], "RPBE": [-0.62, 0.0, 4.8, 4.8, 4.8]}, {"step": "SiHCl3* → SiCl3* + H*, with no saddle by assumption", "times": "4", "note": "Many starts of SiHCl3* fell apart as they relaxed on the learned potential PET-MAD, so the simulation lets it split and rejoin with no saddle, beside any path that has one. DFT didn't test that.", "reaction_energy_eV": {"rev-vdW-DF2": -0.25, "r²SCAN+rVV10": -0.22, "optB88-vdW": -0.24, "RPBE": -0.23}}, {"step": "SiCl3* → SiCl2* + Cl*", "rev-vdW-DF2": [-0.22, 0.22, 10.3, 10.7, 10.9], "r²SCAN+rVV10": [-0.31, 0.11, 11.4, 11.6, 11.7], "optB88-vdW": [-0.08, 0.37, 8.7, 9.3, 9.8], "RPBE": [-0.03, 0.39, 8.4, 9.1, 9.6], "bonds_at_the_saddle": "Si–Cl 2.92 Å", "log10_prefactor": 12.6}, {"step": "CH2CHCH2* + H* → CH3CHCH2*", "times": "4", "rev-vdW-DF2": [-0.22, 0.45, 8.0, 8.8, 9.4], "r²SCAN+rVV10": [-0.21, 0.44, 8.2, 9.0, 9.6], "optB88-vdW": [-0.3, 0.48, 7.7, 8.6, 9.2], "RPBE": [-0.34, 0.48, 7.7, 8.6, 9.2], "bonds_at_the_saddle": "C–H 1.58 Å", "log10_prefactor": 12.8}, {"step": "CH3CHCH2* → CH3CHCH2(g)", "times": "4", "rev-vdW-DF2": [1.38, 1.38, 3.0, 5.4, 7.0], "r²SCAN+rVV10": [1.55, 1.55, 1.2, 3.9, 5.8], "optB88-vdW": [1.37, 1.37, 3.1, 5.5, 7.1], "RPBE": [0.62, 0.62, 11.1, 12.1, 12.7], "log10_prefactor": 17.5}, {"step": "SiCl2* → SiCl* + Cl*", "rev-vdW-DF2": [-0.13, 0.1, 11.6, 11.8, 11.9], "r²SCAN+rVV10": [-0.01, 0.17, 10.9, 11.2, 11.4], "optB88-vdW": [-0.16, 0.09, 11.8, 11.9, 12.0], "RPBE": [-0.35, 0.09, 11.7, 11.9, 12.0], "bonds_at_the_saddle": "Si–Cl 2.75 Å", "log10_prefactor": 12.7}, {"step": "SiCl3* + Cl* → SiCl4*", "times": "3", "rev-vdW-DF2": [1.15, 1.55, -4.1, -1.2, 0.8], "r²SCAN+rVV10": [1.18, 1.62, -4.9, -1.9, 0.2], "optB88-vdW": [1.1, 1.54, -4.0, -1.1, 0.9], "RPBE": [1.02, 1.52, -3.9, -1.0, 1.0], "bonds_at_the_saddle": "Si–Cl 2.08 Å", "log10_prefactor": 12.4}, {"step": "SiCl4* → SiCl4(g)", "times": "3", "rev-vdW-DF2": [0.95, 0.95, 6.8, 8.4, 9.4], "r²SCAN+rVV10": [1.14, 1.14, 4.7, 6.6, 8.0], "optB88-vdW": [0.99, 0.99, 6.4, 8.0, 9.1], "RPBE": [-0.09, 0.0, 13.0, 13.1, 13.1], "log10_prefactor": 16.7}]}]}, "competing_reactions": {"fastest_steps_of_each_reactant_and_ligand": {"Ni(CH2CHCH2)2*": [{"step": "Ni(CH2CHCH2)2* → Ni(CH2CHCH2)* + CH2CHCH2*", "values": "as above"}, {"step": "Ni(CH2CHCH2)2* → Ni(CH2CHCH2)(CH2CHCH)* + H*", "rev-vdW-DF2": [0.28, 0.75, 6.2, 7.4, 8.2], "r²SCAN+rVV10": [0.25, 0.75, 6.2, 7.4, 8.2], "optB88-vdW": [0.36, 0.83, 5.4, 6.7, 7.7], "RPBE": [0.33, 0.82, 5.5, 6.8, 7.7], "bonds_at_the_saddle": "C–H 1.81 Å", "log10_prefactor": 14.0}, {"step": "Ni(CH2CHCH2)2* + H* → Ni(CH2CHCH2)* + CH3CHCH2*", "rev-vdW-DF2": [-0.56, 0.81, 4.2, 5.7, 6.8], "r²SCAN+rVV10": [-0.59, 0.91, 3.2, 4.8, 6.0], "optB88-vdW": [-0.64, 0.78, 4.5, 6.0, 7.0], "RPBE": [-0.82, 0.84, 3.8, 5.4, 6.5], "bonds_at_the_saddle": "Ni–C 2.14 Å, C–H 1.65 Å", "log10_prefactor": 12.8}, {"step": "Ni(CH2CHCH2)2* → Ni(CH2CHCH2)2(g)", "rev-vdW-DF2": [3.05, 3.05, -14.1, -8.5, -4.6], "r²SCAN+rVV10": [3.36, 3.36, -17.5, -11.3, -7.0], "optB88-vdW": [2.93, 2.93, -12.8, -7.4, -3.7], "RPBE": [1.37, 1.37, 3.8, 6.3, 8.0], "log10_prefactor": 18.3}], "SiHCl3*": [{"step": "SiHCl3* → SiCl3* + H*", "rev-vdW-DF2": [-0.25, 0.04, 12.9, 13.0, 13.0], "r²SCAN+rVV10": [-0.22, 0.06, 12.7, 12.8, 12.9], "optB88-vdW": [-0.24, 0.03, 13.0, 13.0, 13.0], "RPBE": [-0.23, 0.06, 12.6, 12.7, 12.8], "bonds_at_the_saddle": "Si–H 2.23 Å", "log10_prefactor": 13.3}, {"step": "SiHCl3* → SiHCl2* + Cl*", "rev-vdW-DF2": [-0.68, 0.26, 9.6, 10.1, 10.4], "r²SCAN+rVV10": [-0.83, 0.28, 9.4, 9.9, 10.3], "optB88-vdW": [-0.53, 0.28, 9.4, 9.9, 10.3], "RPBE": [-0.44, 0.3, 9.2, 9.7, 10.1], "bonds_at_the_saddle": "Si–Cl 2.37 Å", "log10_prefactor": 12.4}, {"step": "SiHCl3* → SiHCl3(g)", "rev-vdW-DF2": [1.57, 1.57, 0.3, 3.1, 5.0], "r²SCAN+rVV10": [1.81, 1.81, -2.3, 1.0, 3.2], "optB88-vdW": [1.52, 1.52, 0.9, 3.6, 5.4], "RPBE": [0.62, 0.62, 10.4, 11.4, 12.1], "log10_prefactor": 16.9}], "H2*": [{"step": "H2* → 2 H*", "rev-vdW-DF2": [0.04, 0.44, 9.3, 10.0, 10.5], "r²SCAN+rVV10": [0.05, 0.41, 9.6, 10.2, 10.7], "optB88-vdW": [0.09, 0.48, 8.9, 9.6, 10.2], "RPBE": [0.01, 0.48, 8.9, 9.7, 10.2], "bonds_at_the_saddle": "H–H 1.59 Å", "log10_prefactor": 13.9}, {"step": "H2* → H2(g)", "rev-vdW-DF2": [0.58, 0.58, 9.0, 9.9, 10.6], "r²SCAN+rVV10": [0.73, 0.73, 7.4, 8.6, 9.5], "optB88-vdW": [0.52, 0.52, 9.7, 10.5, 11.1], "RPBE": [0.37, 0.37, 11.2, 11.7, 12.1], "log10_prefactor": 15.0}], "CH2CHCH2*": [{"step": "CH2CHCH2* → CH2CHCH* + H*", "rev-vdW-DF2": [0.63, 0.92, 4.5, 5.9, 7.0], "r²SCAN+rVV10": [0.54, 0.92, 4.5, 5.9, 7.0], "optB88-vdW": [0.7, 0.98, 3.8, 5.3, 6.5], "RPBE": [0.73, 1.1, 2.5, 4.3, 5.6], "bonds_at_the_saddle": "C–H 1.99 Å", "log10_prefactor": 14.0}, {"step": "CH2CHCH2* → CH2CCH2* + H*", "rev-vdW-DF2": [0.74, 1.2, 1.6, 3.5, 4.9], "r²SCAN+rVV10": [0.72, 1.16, 2.0, 3.9, 5.2], "optB88-vdW": [0.85, 1.36, -0.1, 2.1, 3.7], "RPBE": [0.84, 1.43, -0.9, 1.5, 3.1], "bonds_at_the_saddle": "C–H 1.89 Å", "log10_prefactor": 14.1}, {"step": "CH2CHCH2* → CH2CH* + CH2*", "rev-vdW-DF2": [0.84, 1.21, 0.1, 2.2, 3.8], "r²SCAN+rVV10": [0.72, 1.18, 0.4, 2.5, 4.0], "optB88-vdW": [0.83, 1.28, -0.6, 1.6, 3.3], "RPBE": [0.9, 1.32, -1.1, 1.3, 2.9], "bonds_at_the_saddle": "C–C 2.10 Å", "log10_prefactor": 12.9}]}, "the_precursor_alone": {"about": "One dose and purge of the precursor on the clean face at 400 °C, in rev-vdW-DF2's simulation.", "gases_given_off_less_taken_up_per_nm2": {"CH2CCH2(g)": 200000, "Ni(CH2CHCH2)2(g)": -170000, "CH3CHCH2(g)": 150000, "H2(g)": 25000, "C2H2(g)": 520, "C2H4(g)": 26, "CH4(g)": 13}, "left_on_each_nm2": {"Ni*": 3.9, "C2*": 3.6}, "one_of_its_routes": "Ni(CH2CHCH2)2(g) → Ni(s) + CH3CHCH2(g) + CH2CCH2(g)", "steps": [{"step": "Ni(CH2CHCH2)2(g) → Ni(CH2CHCH2)2*", "values": "as above"}, {"step": "Ni(CH2CHCH2)2* → Ni(CH2CHCH2)* + CH2CHCH2*", "values": "as above"}, {"step": "CH2CHCH2* → CH2CCH2* + H*", "values": "as above"}, {"step": "Ni(CH2CHCH2)* + H* → Ni* + CH3CHCH2*", "note": "Its top is the highest of several saddles.", "rev-vdW-DF2": [-0.2, 0.44, 8.1, 9.0, 9.6], "r²SCAN+rVV10": [0.0, 0.43, 8.3, 9.1, 9.7], "optB88-vdW": [-0.39, 0.49, 7.7, 8.6, 9.2], "RPBE": [-0.45, 0.47, 7.8, 8.7, 9.3], "bonds_at_the_saddle": "Ni–C 2.01 Å, C–H 1.52 Å", "log10_prefactor": 12.9}, {"step": "CH3CHCH2* → CH3CHCH2(g)", "values": "as above"}, {"step": "CH2CCH2* → CH2CCH2(g)", "rev-vdW-DF2": [1.75, 1.75, -0.7, 2.4, 4.6], "r²SCAN+rVV10": [1.97, 1.97, -3.0, 0.5, 2.9], "optB88-vdW": [1.63, 1.63, 0.6, 3.5, 5.5], "RPBE": [0.88, 0.88, 8.6, 10.1, 11.1], "log10_prefactor": 17.8}, {"step": "Ni* → Ni(s)", "values": "as above"}]}, "by_thermodynamics": {"about": "Each reactant's most favourable overall reaction by itself or with the film, whatever its rate, among the calculated solids and this network's gases, by rev-vdW-DF2's free energy at 300 °C.", "Ni(CH2CHCH2)2": {"reaction": "12/7 Ni2Si(s) + Ni(CH2CHCH2)2(g) → 1/7 Ni31Si12(s) + 7/2 C(s) + 5/2 CH4(g)", "electronic energy, and free energy at 200, 300 and 400 °C with each gas at 1 bar, in eV": {"rev-vdW-DF2": [-4.05, -4.83, -4.98, -5.12], "r²SCAN+rVV10": [-4.15, -4.93, -5.08, -5.22], "optB88-vdW": [-4.08, -4.86, -5.01, -5.15], "RPBE": [-3.46, -4.24, -4.39, -4.53]}, "agreement": "The functionals agree on the sign at 300 °C, where they differ by up to 0.69 eV, or 14% of its mean size."}, "SiHCl3": {"reaction": "1/4 Ni2Si(s) + SiHCl3(g) → 1/2 NiSi(s) + 3/4 SiCl4(g) + 1/2 H2(g)", "electronic energy, and free energy at 200, 300 and 400 °C with each gas at 1 bar, in eV": {"rev-vdW-DF2": [-0.1, -0.16, -0.17, -0.18], "r²SCAN+rVV10": [-0.08, -0.15, -0.16, -0.17], "optB88-vdW": [-0.07, -0.13, -0.14, -0.15], "RPBE": [0.0, -0.07, -0.07, -0.08]}, "agreement": "The functionals agree on the sign at 300 °C, where they differ by up to 0.10 eV, or 74% of its mean size."}, "H2": "none"}, "decomposition_in_the_gas": {"method": "Single points in Gaussian bases in our DFT code, on PBE0-D3(BJ) structures, for the single steps that a search with the learned potential OrbMol-v2 found likeliest. Saddles have transition-state theory's rates, and bonds that break without one a ceiling, from rejoining at every collision. The rates are for 10 Pa of the vapour in 100 Pa of N2, and are forward ones alone, so less is lost where the products rejoin. Surfaces, chains and routes of several steps aren't counted, and can be far faster. Against 5 measured rates of silanes' and aluminium alkyls' eliminations at high pressure, the rates were off by a mean factor of 18.1 in ωB97M-V, 19.8 in PBE0-D3(BJ) and 86.0 in r²SCAN-D4. As free-energy barriers, in ωB97M-V, 8 differences between them of over 0.2 eV (0.68 on average) were 29% off, and 100% had the right sign. So ωB97M-V missed our pass mark (tenfold, with differences under 50% off and 85% right in sign). No transition metal's rate was checked, nor the slowing at low pressure. These rates aren't in the simulation.", "Ni(CH2CHCH2)2": {"fastest_at_400_°C": "Ni(CH2CHCH2)2 → Ni + CH2CHCH2CH2CHCH2", "doubts": ["Some of these results are doubtful; see the notes after them."], "log10 of a ceiling on the calculated channels' forward rate per second at 200, 300 and 400 °C": {"ωB97M-V": [-9.1, -4.5, -1.2], "PBE0-D3(BJ)": [-11.0, -6.0, -2.5], "r²SCAN-D4": [-18.6, -11.8, -7.0], "ωB97M(2)": [-25.7, -17.7, -12.1], "CCSD(T)": [-18.4, -12.1, -7.7]}, "notes_on_the_results": {"doubts": ["The fastest channel, Ni(CH2CHCH2)2 → Ni + CH2CHCH2CH2CHCH2, needs a change of spin, so its real rate may be lower by many powers of ten.", "ωB97M-V's energy of Ni(CH2CHCH2)2 → Ni + CH2CHCH2CH2CHCH2 is 84 kJ/mol below CCSD(T)'s 334 (both electronic), so the main value is unsure.", "The energy of Ni(CH2CHCH2)2 → Ni + CH2CHCH2CH2CHCH2 by ωB97M(2) lies 66 kJ/mol outside the other functionals' 250 to 357 (all electronic). Either side may be wrong."]}}, "SiHCl3": {"fastest_at_400_°C": "SiHCl3 → SiCl2 + HCl", "log10 of the calculated channels' forward rate per second at 200, 300 and 400 °C": {"ωB97M-V": [-18.0, -12.5, -8.6], "PBE0-D3(BJ)": [-16.2, -11.0, -7.4], "r²SCAN-D4": [-15.6, -10.5, -7.0], "ωB97M(2)": [-18.8, -13.1, -9.2], "CCSD(T)": [-18.4, -12.8, -8.9]}}, "H2": {"fastest_at_400_°C": "H2 → 2 H", "log10 of a ceiling on the calculated channels' forward rate per second at 200, 300 and 400 °C": {"ωB97M-V": [-39.8, -31.6, -25.8], "PBE0-D3(BJ)": [-38.0, -30.1, -24.5], "r²SCAN-D4": [-39.4, -31.3, -25.6], "ωB97M(2)": [-39.8, -31.6, -25.8], "CCSD(T)": [-40.2, -31.9, -26.1]}}}}, "simulated_growth": {"about": "Simulated every 25 °C. Growth is the metal's atoms a nm² in the last cycle, and counts from 0.15. It's unlimited, as in chemical vapour deposition, if it's over 30 or if a dose of the precursor by itself still deposits over a quarter as much after 200 to 1,900 s of it, on the shared steps, which lack any traps or routes that this cycle's add. That deposit may then still be changing, by tenfold or more. What one reactant deposits otherwise is named at about that share, and etching is a net loss of the metal. Such rates assume an endless supply of gas. Self-limited growth needn't be saturated, since the cycle may clear the residues that stop a reactant by itself. A window is where growth is self-limited, the metal's share of the deposit is within 9 at.% of the film's, the precursor doesn't go on depositing with its residues, and no foreign solid is named. One is named only if it's favoured at the end of every dose (in unlimited growth, of the precursor's), among the elements and the incomplete set of compounds, nearly all binary, that were calculated. The face also has to hold over one atom a nm² of each of its foreign elements, even if only in whole ligands, so a solid may be favoured within a window too. Of several, the one that gains most for each of its atoms is named, though another may be more stable. Wherever growth passed those tests as self-limited, up to five cycles were also run with the precursor's dose 100 times as long, and likewise with that of any co-reactant with Al or Zn. The precursor's part of a deposit is its metal, and that co-reactant's is all the rest. Unless that part was then under 4.5 atoms a nm², or under 7.5 times the usual growth, whole runs followed with the dose 10 and 100 times as long, and one that swings gives its mean. A rise from one length to the next is steep if each usual dose's length adds over 0.15 atoms a nm², and over a quarter of the usual growth. Growth doesn't count as self-limited where that part passes 45 atoms a nm² (80 for the precursor on a metal, with a co-reactant of Si or B, or with one of Al or Zn where the precursor alone deposits under 0.15) with or after a steep rise, even if it then levels off. Where the hundredfold dose gave under 45, but over 13.5 and over 22.5 times the usual growth, a dose 1,000 times as long was run too, which counts only if its own rise is steep. All those runs start from the clean face, which a longer dose can poison sooner, so a rise can be missed. The amounts are given up to 400 °C, and not for the further runs. All four functionals put every checked deposition from a halide, a carbonyl or RuO4 too far uphill, by about half of its enthalpy's mean size, so a lack of growth, or etching, may be false even where they agree.", "doubt": "Any metal from the precursor by itself grows at this compound face's rates, though it would soon cover the face, so such growth may be false. As the precursor lands, a ligand already lets go of much of its hold on the metal, so its binding includes that, and its first barriers aren't those of the whole molecule. Whether a search finds such a form is partly chance, and can make similar precursors' binding differ by over 2 eV. The precursor's carbon has no sink in the model's main runs, so any that stays shuts the face, and limits the growth by assumption. A lack of deposition by the precursor alone, or a window's upper end, is therefore no sign that it's stable. In the other limit, if its carbon can also become graphite with no barrier, which may be too easy, the precursor alone first goes on depositing at 125 °C in rev-vdW-DF2. Only bare C atoms and chains become graphite, so any other fragments can jam the face, and delay that by over 100 K. NiCl2 leaves as fast as its vapour pressure in the model allows at 350 to 600 °C in r²SCAN+rVV10. That rate is an upper bound, and the pressure can be several powers of ten off, so any etching, onset or end of growth there is unsure. Growth counts as self-limited at 150 to 200 °C in optB88-vdW, though it's unlimited at a lower temperature. Only thresholds tell the two apart, so it may still rise in step with the dose. In rev-vdW-DF2 at 200 to 225 °C a dose converts or removes nearly all of the main solid in the one layer within reach, so with a deeper reach it might go on. Whether rev-vdW-DF2 has a window rests on which adsorbates are assumed to crowd each other.", "rev-vdW-DF2": {"outcomes": {"50 to 75 °C": "self-limited growth, off the film's composition", "100 to 175 °C": "self-limited growth", "200 °C": "self-limited growth; a dose converts or removes nearly all of the main solid within reach, so the amounts may depend on that assumed depth", "225 °C": "growth; a dose converts or removes nearly all of the main solid within reach, so the amounts may depend on that assumed depth; the deposit rises steeply with a longer dose of Ni(CH2CHCH2)2, to several layers; the precursor by itself deposits more if its residues can form Ni3C (which is unstable to its elements at 300 °C, and so stands for an impure film)", "250 to 625 °C": "unlimited growth, off the film's composition, with solid C favoured", "650 °C": "unlimited growth, with solid C favoured"}, "°C": [100, 150, 200, 250, 300, 350, 400], "Ni in a cycle": [3.9, 5.2, 15, 44, 570, 180000, 170000], "Si in a cycle": [2.0, 2.6, 7.4, 4.7, 15, 52, 170], "Ni from the precursor alone, with no sink for its carbon": [0, 0.32, 1.7, 21, 460, 180000, 170000], "the same if its residues can form solids": [0, 0.43, 2.7, 23, 500, 180000, 170000], "Ni from the precursor alone, if its residues can form solids, and its carbon graphite, with no barrier": [0, 1.9, 5.6, 45, 750, 180000, 170000], "atoms a nm² in a cycle with longer doses of Ni(CH2CHCH2)2": {"200 °C": {"times as long": [1, 10, 100], "Ni": [15, 25, 210], "Si": [7.4, 1.5, 1.5]}, "225 °C": {"times as long": [1, 10, 100], "Ni": [22, 91, 650], "Si": [11, 2.5, 2.5]}}, "C left in broken ligands by its first dose": [8.7, 2.9, 3.9, 4.0, 5.6, 3.9, 7.3]}, "r²SCAN+rVV10": {"outcomes": {"50 to 125 °C": "self-limited growth, off the film's composition", "150 to 175 °C": "self-limited growth", "200 to 225 °C": "growth; a dose converts or removes nearly all of the main solid within reach, so the amounts may depend on that assumed depth; the deposit rises steeply with a longer dose of Ni(CH2CHCH2)2, to several layers", "250 °C": "unlimited growth, off the film's composition, with solid C favoured; the precursor by itself deposits more if its residues can form Ni3C (which is unstable to its elements at 300 °C, and so stands for an impure film)", "275 to 550 °C": "unlimited growth, off the film's composition, with solid C favoured", "575 to 650 °C": "unlimited growth, with solid C favoured"}, "°C": [100, 150, 200, 250, 300, 350, 400], "Ni in a cycle": [3.4, 4.7, 13, 52, 390, 3000, 23000], "Si in a cycle": [0.16, 2.4, 6.6, 6.3, 25, 100, 340], "Ni from the precursor alone, with no sink for its carbon": [0.0054, 0.42, 0.83, 12, 260, 2900, 23000], "the same if its residues can form solids": [0.0053, 0.43, 0.97, 15, 280, 3200, 25000], "Ni from the precursor alone, if its residues can form solids, and its carbon graphite, with no barrier": [0, 1.8, 7.5, 56, 620, 5600, 170000], "atoms a nm² in a cycle with longer doses of Ni(CH2CHCH2)2": {"150 °C": {"times as long": [1, 10, 100], "Ni": [4.7, 7.8, 48], "Si": [2.4, 0.87, 0.87]}, "175 °C": {"times as long": [1, 10, 100], "Ni": [6.9, 15, 120], "Si": [3.4, 1.2, 1.3]}, "200 °C": {"times as long": [1, 10, 100], "Ni": [13, 43, 350], "Si": [6.6, 1.9, 2.2]}, "225 °C": {"times as long": [1, 10, 100], "Ni": [26, 130, 810], "Si": [13, 3.3, 3.6]}}, "C left in broken ligands by its first dose": [9.0, 8.6, 6.1, 5.7, 10, 8.8, 7.0]}, "optB88-vdW": {"outcomes": {"50 to 100 °C": "self-limited growth, off the film's composition", "125 °C": "unlimited growth, with solid C favoured", "150 to 175 °C": "self-limited growth", "200 °C": "self-limited growth; a dose converts or removes nearly all of the main solid within reach, so the amounts may depend on that assumed depth", "225 °C": "growth; a dose converts or removes nearly all of the main solid within reach, so the amounts may depend on that assumed depth; the deposit rises steeply with a longer dose of Ni(CH2CHCH2)2, to several layers", "250 to 625 °C": "unlimited growth, off the film's composition, with solid C favoured", "650 °C": "unlimited growth, with solid C favoured"}, "°C": [100, 150, 200, 250, 300, 350, 400], "Ni in a cycle": [3.3, 4.3, 7.1, 71, 1400, 180000, 170000], "Si in a cycle": [0.086, 2.2, 3.6, 2.9, 7.0, 21, 98], "Ni from the precursor alone, with no sink for its carbon": [0, 0.13, 0.018, 0.028, 950, 180000, 170000], "Ni from the precursor alone, if its residues can form solids, and its carbon graphite, with no barrier": [0, 2.5, 4.7, 73, 2000, 180000, 170000], "atoms a nm² in a cycle with longer doses of Ni(CH2CHCH2)2": {"200 °C": {"times as long": [1, 10, 100], "Ni": [7.1, 17, 130], "Si": [3.6, 1.2, 1.2]}, "225 °C": {"times as long": [1, 10, 100], "Ni": [10, 99, 720], "Si": [5.3, 1.8, 1.8]}}, "C left in broken ligands by its first dose": [8.6, 1.5, 2.4, 2.5, 6.8, 4.2, 6.0]}, "RPBE": {"outcomes": {"50 to 75 °C": "self-limited growth, off the film's composition", "100 to 400 °C": "unlimited growth, off the film's composition, with solid C favoured", "425 to 600 °C": "unlimited growth, off the film's composition", "625 °C": "unlimited growth", "650 °C": "unlimited growth, with solid C favoured"}, "°C": [100, 150, 200, 250, 300, 350, 400], "Ni in a cycle": [9.1, 230, 4000, 35000, 130000, 170000, 170000], "Si in a cycle": [0.2, 0.87, 2.0, 6.6, 57, 420, 1600], "Ni from the precursor alone, with no sink for its carbon": [8.0, 230, 4000, 35000, 130000, 170000, 170000], "Ni from the precursor alone, if its residues can form solids, and its carbon graphite, with no barrier": [8.0, 230, 4000, 35000, 130000, 180000, 170000], "C left in broken ligands by its first dose": [6.3, 0.59, 0.0096, 0.04, 0.19, 0.79, 0.3]}, "rev-vdW-DF2, if every adsorbate crowds every other": {"50 to 125 °C": "no growth of Ni2Si", "150 to 175 °C": "unlimited growth, off the film's composition", "200 to 650 °C": "unlimited growth, off the film's composition, with solid C favoured"}, "rev-vdW-DF2, if a metal atom can join or leave the film with one halogen, as at a kink": {"50 to 75 °C": "self-limited growth, off the film's composition", "100 to 175 °C": "self-limited growth", "200 °C": "self-limited growth; a dose converts or removes nearly all of the main solid within reach, so the amounts may depend on that assumed depth", "225 °C": "growth; a dose converts or removes nearly all of the main solid within reach, so the amounts may depend on that assumed depth; the deposit rises steeply with a longer dose of Ni(CH2CHCH2)2, to several layers; the precursor by itself deposits more if its residues can form Ni3C (which is unstable to its elements at 300 °C, and so stands for an impure film)", "250 to 625 °C": "unlimited growth, off the film's composition, with solid C favoured", "650 °C": "unlimited growth, with solid C favoured"}}, "one_simulated_cycle": {"about": "Cycle 7 of rev-vdW-DF2's simulation at 150 °C, on each nm². Only the largest amounts are given.", "doses": [{"dose": "Ni(CH2CHCH2)2", "gases_given_off_less_taken_up": {"CH3CHCH2(g)": 5.5, "Ni(CH2CHCH2)2(g)": -5.2, "CH2CCH2(g)": 2.2, "H2(g)": 0.22, "C2H2(g)": 0.034}, "left_after_its_purge": {"Cl*": 2.5, "CH2CHCH2*": 1.1, "C2*": 0.91, "SiCl2CH2CHCH2*": 0.66, "SiCl*": 0.26, "CHC*": 0.2}, "change_in_solids": {"Ni2Si(s)": 2.6}}, {"dose": "SiHCl3", "gases_given_off_less_taken_up": {"SiHCl3(g)": -6.8, "SiCl4(g)": 4.0, "H2(g)": 3.4, "CH3CHCH2(g)": 1.4, "C2H4(g)": 0.048, "SiCl2(g)": 0.029, "HCl(g)": 0.016}, "left_after_its_purge": {"SiCl*": 1.8, "SiCl3*": 1.5, "C2*": 1.4, "Cl*": 1.2, "SiCl2*": 0.55, "CHC*": 0.13}, "change_in_solids": {"Ni2Si(s)": -0.028, "Ni3Si2(s)": 0.021}}, {"dose": "H2", "gases_given_off_less_taken_up": {"H2(g)": -6.1, "HCl(g)": 3.8, "C2H6(g)": 0.89, "C2H4(g)": 0.73, "SiHCl3(g)": 0.18, "CH3CHCH2(g)": 0.12, "CH3CH2CH3(g)": 0.012}, "left_after_its_purge": {"SiCl*": 1.9, "Cl*": 1.7, "Si*": 1.4, "SiCl2*": 0.28}, "change_in_solids": {}}]}, "simulated_window_up_to_400_°C": {"rev-vdW-DF2": "100 to 200 °C", "r²SCAN+rVV10": "150 to 175 °C", "optB88-vdW": "150 to 200 °C", "RPBE": "none", "agreement": "The functionals disagree on whether there is one.", "rev-vdW-DF2, if every adsorbate crowds every other": "none", "rev-vdW-DF2, if a metal atom can join or leave the film with one halogen, as at a kink": "100 to 200 °C", "what the precursor's own deposition leaves of each window if its carbon can also become graphite with no barrier": {"rev-vdW-DF2": "100 to 125 °C", "r²SCAN+rVV10": "none", "optB88-vdW": "none"}, "caveat": "Within rev-vdW-DF2's window, a long dose of the precursor by itself favours solid C. It might go on decomposing on that solid, which the model can't show, so a real window may end far lower.", "solids_within_a_cycle": "At 150 °C rev-vdW-DF2 favours solid C after Ni(CH2CHCH2)2, by 1.29 eV an atom; and C after SiHCl3, by 1.08 eV an atom. The model keeps such atoms on top, for another dose to remove, so a real film may be less pure, or that solid.", "self-limited growth, without the window's other conditions": {"rev-vdW-DF2": "50 to 200 °C", "r²SCAN+rVV10": "50 to 175 °C", "optB88-vdW": "50 to 100 and 150 to 200 °C", "RPBE": "50 to 75 °C"}}}